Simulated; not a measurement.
{"formula": "HfTi2NiCu2Al3", "space_group": "Amm2", "property": "relaxed structure and formation energy", "method": {"name": "r²SCAN", "program": "dft", "known_error": "On alloys and other crystals with few anions or none in our tests, it missed measured formation enthalpies by 0.05 eV per atom and volumes by 1.5% on average. Its competing phases and elements may have used any of our builds. Put on one zero, their energies agreed within 0.13 meV per atom in nine of ten, but about one magnetic run in fifty ended in another state."}, "notes": ["A learned potential took the relaxation's first steps, and DFT finished it. No distortion of lower symmetry was looked for, except any that an order of spins or orbitals brings, so the crystal may be unstable against one.", "The values with spin–orbit coupling rest on a further run, with no atom moved. All the others leave it out.", "The hull is built from a list of measured and predicted phases of these elements, in the same method. Most of those were relaxed by a learned potential and then loosely by DFT, which in a few left the potential's cell as it was.", "In our tests the cohesive energies of 22 transition metals missed by 0.4 eV per atom on average, and a compound carries its elements' errors in proportion.", "The states at the Fermi level are averaged over about 0.1 eV.", "A label such as Al1 counts that element's sites, in the structure's order.", "The formation energy is relative to hcp Hf, ω-Ti (lower in r²SCAN than its usual form), ferromagnetic fcc Ni, fcc Cu and fcc Al.", "Our list of phases has no other structure of this formula, so none was compared."], "structure": {"cell": {"a": 3.854, "b": 10.999, "c": 6.324}, "sites": [["Hf", "2a", 0, 0, 0], ["Ti", "4d", 0, 0.2058, 0.3816], ["Ni", "2a", 0, 0, 0.5782], ["Cu", "4e", 0.5, 0.1692, 0.0871], ["Al", "2b", 0.5, 0, 0.3417], ["Al", "4e", 0.5, 0.1243, 0.7072]], "relaxed_in": "r²SCAN", "before_relaxation": {"source": "a calculated one from the Open Quantum Materials Database", "space_group": "Amm2", "cell": {"a": 3.857, "b": 11.046, "c": 6.363}, "sites": [["Hf", "2a", 0, 0, 0], ["Ti", "4d", 0, 0.2051, 0.3839], ["Ni", "2a", 0, 0, 0.5797], ["Cu", "4e", 0.5, 0.1689, 0.0888], ["Al", "2b", 0.5, 0, 0.3424], ["Al", "4e", 0.5, 0.1248, 0.7084]]}}, "values": {"formation_energy_eV_per_atom": -0.458, "energy_above_hull_meV_per_atom": 34, "cohesive_energy_eV_per_atom": 4.79, "band_gap_eV": 0.0, "states_at_fermi_level_per_eV_per_atom": 0.42, "unenhanced_sommerfeld_coefficient_mJ_per_K2_per_mol_of_atoms": 0.99, "density_g_per_cm3": 6.7, "volume_Å3_per_atom": 14.89, "magnetic_order": "none", "formation_energy_with_spin_orbit_eV_per_atom": -0.458, "band_gap_with_spin_orbit_eV": 0.0, "states_at_fermi_level_with_spin_orbit_per_eV_per_atom": 0.42, "dimensions_of_bonding": 3, "is_polar": true, "nearest_neighbours_Å": {"Cu–Al": 2.4, "Ni–Al": 2.44, "Ti–Ni": 2.58, "Hf–Ni": 2.67}, "neighbours": {"Hf": "1 Ni at 2.67 Å, 4 Cu at 2.73 Å, 6 Al (2 at 2.90 and 4 at 3.00 Å) and 4 Ti (2 at 3.31 and 2 at 3.32 Å)", "Ti": "1 Ni at 2.58 Å, 4 Cu (2 at 2.70 and 2 at 2.71 Å), 6 Al (2 at 2.90, 2 at 2.96 and 2 at 2.98 Å), 2 Ti at 3.31 Å and 2 Hf at 3.31 and 3.32 Å", "Ni": "6 Al (2 at 2.44 and 4 at 2.50 Å), 2 Ti at 2.58 Å and 1 Hf at 2.67 Å", "Cu": "3 Al (1 at 2.40, 1 at 2.45 and 1 at 2.46 Å), 4 Ti (2 at 2.70 and 2 at 2.71 Å) and 2 Hf at 2.73 Å", "Al1": "2 Ni at 2.44 Å, 2 Cu at 2.46 Å, 2 Al at 2.68 Å, 2 Hf at 2.90 Å and 4 Ti at 2.98 Å", "Al2": "2 Cu at 2.40 and 2.45 Å, 2 Ni at 2.50 Å, 2 Al at 2.68 and 2.73 Å, 4 Ti (2 at 2.90 and 2 at 2.96 Å) and 2 Hf at 3.00 Å"}, "shortest_distances_of_other_pairs_Å": {"Cu–Cu": 3.63, "Hf–Hf": 3.85, "Ni–Ni": 3.85}, "lowest_mixture_of_other_formulas": [{"formula": "TiCuAl", "space_group": "Cmcm", "share_of_atoms": 0.667, "formation_energy_eV_per_atom": -0.401, "structure_is_from": "our own calculations"}, {"formula": "HfNiAl", "space_group": "P-62m", "share_of_atoms": 0.333, "formation_energy_eV_per_atom": -0.674, "structure_is_from": "the Materials Project"}], "energy_above_that_mixture_meV_per_atom": 34}, "notes_on_the_results": {"notes": ["No lower state came from starting with parallel or opposed spins."]}, "run_times": {"relaxation_and_ground_state": ["The learned potential PET-OMat, first guess at the structure, which DFT may not use (9 atoms): 12 s on 4 vCPUs (AMD EPYC).", "r²SCAN single point, 8 runs (9 atoms): from 12 s (240 k-points, light settings) to 35 s (240 k-points, spin-polarised, light settings) on 4 vCPUs (AMD EPYC), summing to 3.2 min.", "r²SCAN single point, 4 runs (18 atoms, spin-polarised, light settings): from 18 s to 23 s (both of those: 144 k-points) on 16 vCPUs (AMD EPYC), summing to 80 s.", "r²SCAN relaxation (9 atoms, 300 k-points, 6 steps): 14 s on 16 vCPUs (AMD EPYC).", "r²SCAN single point with band energies (9 atoms, 320 k-points, bands at 289 k-points): 16 s on 16 vCPUs (AMD EPYC).", "r²SCAN single point with density of states (9 atoms, 150 k-points, 1,200-point k-mesh for the density of states): 13 s on 16 vCPUs (AMD EPYC).", "r²SCAN+SOC single point with density of states (9 atoms, 150 k-points, 1,200-point k-mesh for the density of states): 35 s on 16 vCPUs (AMD EPYC).", "Together these used 56 vCPU-minutes."]}}